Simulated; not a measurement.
{"formula": "BaScMg2", "space_group": "P4/mmm", "property": "magnetic ground state among collinear orders", "method": {"name": "r²SCAN", "program": "dft", "known_error": "On metals with no moment on V to Ni or in an f shell in our tests, it told rightly whether a magnet has a net moment or is an antiferromagnet in 4 of 7, gave moments to 7 of 18 that have no magnetic order, and made weak magnets' moments several times too large. Its competing phases and elements may have used any of our builds. Put on one zero, their energies agreed within 0.13 meV per atom in nine of ten, but about one magnetic run in fifty ended in another state."}, "notes": ["The moments are spins alone, and a site's is that within a sphere whose radius is about 0.4 of its atom's shortest bond."], "caution": "Some of these results are doubtful; see the notes after them.", "values": {"magnetic_order": "ferromagnetic", "kind_of_order_is_decided_in_this_method": false, "net_moment_μB_per_formula_unit": 0.33, "magnetisation_T": 0.031, "site_moments_μB": {"Sc": 0.22}, "spin_polarisation_at_fermi_level_percent": -11, "list_of_orders": [{"order": "parallel spins", "energy_meV_per_magnetic_atom": 0}, {"order": "spins opposed in none of the Sc–Sc pairs at 3.78 Å and all at 8.63 Å", "energy_meV_per_magnetic_atom": 1.6}, {"order": "spins opposed in 1/4 of the Sc–Sc pairs at 3.78 Å and none at 8.63 Å", "energy_meV_per_magnetic_atom": 12.3}, {"order": "no moments", "energy_meV_per_magnetic_atom": 20}]}, "structure": {"cell": {"a": 3.789, "c": 8.598}, "sites": [["Ba", "1a", 0, 0, 0], ["Sc", "1b", 0, 0, 0.5], ["Mg", "2h", 0.5, 0.5, 0.3081]], "relaxed_in": "r²SCAN", "starting_structure": "a calculated one from the Alexandria database"}, "ground_state": {"method": "r²SCAN", "program": "dft", "energy_above_hull_meV_per_atom": 92}, "notes_on_the_results": {"notes": ["By their coarse meshes of k-points, the list's energies can be several meV off.", "The polarisation is averaged over about 0.1 eV, and is negative since it favours the minority spin.", "The magnetic order is undecided, since the lowest states are too close to rank with confidence. One of them has opposed spins and no net moment, and the values are for another. DFT often gives a metal weak moments that the real one lacks, so this one's may not be real.", "This is the lowest state found from eight collinear starts. The list's distances and energies, per Sc, are from rougher runs with fewer k-points, on the structure relaxed from parallel spins. With the full k-points, and relaxed only where that promised a gain, the best other state lies 2.9 meV per Sc higher."]}}